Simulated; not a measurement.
{"film": "amorphous In–Ga–Zn oxide (In:Ga:Zn = 3:1:2)", "defect": "one H in an oxygen vacancy", "method": "Plane-wave PAW DFT in VASP 6.6.1, with the potentials In_d, Ga_d_GW, Zn, O and H, at 450 eV, in a periodic amorphous cell of about 72 metal atoms, made self-consistent at the one k-point (¼, ¼, ¼). Each run begins with a rough one in PBEsol, which in a charged cell gives a BRMIX warning, as it starts from neutral atoms. Every run is a single point at a structure that r²SCAN relaxed in our DFT code, in a cell that a learned potential had quenched. A defect's structure is a minimum from a search about one site. It needn't be the lowest there, nor its charge the stable one. The cell has one defect for about 100 O, and a uniform background cancels any charge. Its O are matched to the perfect film's by the least movement, which also names any vacant site, and a distance from the defect is from the nearest of that site and its H. r²SCAN and LAK are meta-GGAs, and HSE06 is a screened hybrid. A quadrupole coupling, as NMR sees it, is C_Q = eQV_zz/h, where V_zz is the largest principal value in size of the electric field gradient at the nucleus, with the atoms at rest and no spin. η is that tensor's asymmetry, from 0 to 1, and near 1 the sign of C_Q means little. Q is 2.85783 for ²H, −25.58 for ¹⁷O, 772 for ¹¹⁵In, 107 for ⁷¹Ga and 122 for ⁶⁷Zn, in mb (Pyykkö, Mol. Phys. 116, 1328, 2018), the last good to 8%. The cores are frozen, so their polarisation is left out. The atoms described are any H, any hydroxyl's O, the nearest metal to any H on metal and, where electrons are trapped, the nearby metal or pair of metals whose spheres gain most s electrons in r²SCAN. Beside an H, those must also match the metals that hold the electrons in our DFT code. If that leaves no O or no metal, the most changed one is added, which is that within 4 Å whose 1s level the defect moves most, up or down. In, Ga and Zn count as bonded to O within 2.65, 2.35 and 2.5 Å, and to H within 2.45, 2.2 and 2.25, and H to O within 1.3.", "film's_making": "The film is modelled by 7 cubic, periodic and stoichiometric cells of 168 atoms, with no surface and no hydrogen of their own. A learned potential cooled each from a melt, at 10 K/ps from 1,900 to 700 K, at no pressure. 1 more of this film's cells was dropped for beginning to crystallise. r²SCAN relaxed the cells to zero pressure, though a cube keeps a shear stress of about 1 GPa, and aged them: it put a vacancy (neutral, and +2) or a proton at each O, or a hydride beside each metal atom, relaxed, undid that and relaxed again, and kept any form that was over 0.04 eV lower with no O–O or metal–metal bond. A wider search can still find lower ones. A sputtered or ALD film isn't made so, and its structure may differ.", "known_errors": "Against PySCF's r²SCAN with all electrons in 11 small molecules, the gradients at In, Ga and Zn were on average 10 to 12% too small with the usual potentials, and 2 to 4% with semicore ones, which free the next s and p shells. With either they were about 4% too small at O, and 3% too large at H. In four cells of amorphous InGaZnO₄, semicore potentials raised In's by 10%, Ga's by 9% and Zn's by 4%. No value here is corrected for that. In five defects' cells with the usual potentials, a cutoff of 600 eV or four k-points moved an element's in r²SCAN by under 1% on average. No larger cell was tried, and no second code has repeated a film.", "lab_check": "Against seven measured couplings of Zn, Ga and O in crystalline oxides and hydroxides, r²SCAN's median miss was 20%, which misses our bar of 15%, LAK's 20% and HSE06's 18%. r²SCAN's were 20 to 26% too small at three Ga, 43% at the one Zn, and up to 17% too large at three O. With semicore potentials, which we tried afterwards, its median miss was 18%. We found none at In or H, or in a film.", "series": "Quadrupole couplings: single H atoms in oxygen vacancies in amorphous In–Ga–Zn oxide (In:Ga:Zn = 3:1:2)", "cell": {"name": "cell 1, site 99", "atoms_with_no_defect": "In36 Ga12 Zn24 O96", "side_Å": 12.97, "film's_density_g/cm³": 6.19}, "charge": "+1", "hydrogen_is": "H on metal", "metals_about_the_vacant_site_in_the_perfect_film": "In3Zn", "atoms_within_4_Å_of_the_defect_or_described_below,_by_their_numbers_in_this_cell,_xyz_in_Å": "the vacant site: 0.10 -0.02 0.27; H 167: 0.00 0.00 0.00; Zn 61: 0.28 -1.25 -1.05; In 6: -1.56 1.16 0.55; O 110: 0.02 2.18 1.37; In 29: -0.08 -0.94 2.62; In 9: 1.84 1.89 0.36; O 139: 0.28 -2.48 1.18; O 72: -1.84 1.37 -1.54; O 82: 1.73 0.00 2.57; O 92: -2.00 -0.18 2.20; O 145: -1.49 -2.14 -1.25; O 99: 3.02 0.16 0.03; O 149: 0.50 -0.46 -2.89; O 95: 1.93 -2.42 -1.09; O 166: 1.42 2.44 -1.77; In 0: -0.16 1.67 -2.98; In 18: -2.64 -0.61 -2.23; Zn 63: 3.30 -0.71 1.87; Ga 46: 1.90 -3.24 0.63; O 134: -3.79 -0.31 -0.27; Zn 60: 3.38 -1.08 -1.44; In 13: -1.39 -3.59 0.46", "nuclei": [{"nucleus": "²H of atom 167", "is": "an H on metal", "neighbours_(and_how_many_O_each_metal_has)": "Zn at 1.66 Å (3 O), In at 2.02 Å (4 O); nearest O at 2.58 and 2.76 Å", "C_Q_MHz": {"r²SCAN": 0.057, "LAK": 0.059, "HSE06": 0.059}, "η": {"r²SCAN": 0.17, "LAK": 0.17, "HSE06": 0.17}}, {"nucleus": "¹⁷O of atom 110", "is": "the most changed O within 4 Å", "neighbours_(and_how_many_O_each_metal_has)": "Zn at 2.01 Å (5 O), In at 2.06 Å (4 O), In at 2.10 Å (6 O)", "from_the_defect_Å": 2.47, "in_the_perfect_film": "Zn at 1.92 Å (5 O), In at 2.07 Å (5 O), In at 2.10 Å (6 O)", "moved_from_there_Å": 0.32, "in_the_perfect_film_in_r²SCAN": {"C_Q_MHz": 4.09, "η": 0.34}, "C_Q_MHz": {"r²SCAN": 4.17, "LAK": 3.79, "HSE06": 4.47}, "η": {"r²SCAN": 0.46, "LAK": 0.47, "HSE06": 0.47}}, {"nucleus": "⁶⁷Zn of atom 61", "is": "the nearest metal to an H on metal", "neighbours": "O at 2.00, 2.01 and 2.02 Å; H at 1.66 Å; nearest metal Ga at 3.06 Å", "from_the_defect_Å": 1.66, "in_the_perfect_film": "O at 1.92, 2.00, 2.00 and 2.02 Å; nearest metal Ga at 3.08 Å", "moved_from_there_Å": 0.09, "in_the_perfect_film_in_r²SCAN": {"C_Q_MHz": -11.1, "η": 0.9}, "C_Q_MHz": {"r²SCAN": -7.1, "LAK": -7.5, "HSE06": -7.4}, "η": {"r²SCAN": 0.49, "LAK": 0.48, "HSE06": 0.55}}], "other_atoms_within_4_Å": {"columns": "the atom (and its neighbours), its distance from the defect in Å, C_Q in MHz in the perfect film in r²SCAN, the same here in r²SCAN, LAK and HSE06, and η here in r²SCAN", "rows": ["In 6 (4 O and 1 H, was 5 O) 2.02 -137 141 138 146 0.68", "In 29 (5 O) 2.53 94 -161 -160 -169 0.78", "In 9 (6 O) 2.59 -250 -209 -208 -219 0.56", "O 139 (In2Ga) 2.63 5.05 4.64 4.36 4.86 0.35", "O 72 (In3Zn) 2.76 1.26 -1.80 1.62 -1.94 0.91", "O 82 (In2Zn, was In3Zn) 2.82 4.09 4.91 4.51 5.13 0.34", "O 92 (In3Zn) 2.86 3.50 4.34 4.12 4.54 0.34", "O 145 (In3Zn) 2.89 -2.58 2.62 2.48 -2.82 0.97", "O 99 (In2Zn2) 2.94 -2.23 -2.70 -2.58 -2.84 0.66", "O 149 (In3Zn) 2.97 1.70 1.69 1.62 1.72 0.78", "O 95 (GaZn3) 3.28 -1.96 -1.96 -1.84 -2.09 0.41", "O 166 (In3Zn) 3.33 -1.43 1.43 1.28 1.61 0.92", "In 0 (6 O) 3.42 113 123 122 130 0.51", "In 18 (6 O) 3.51 83 -81 -81 -85 0.79", "Zn 63 (4 O) 3.64 -29.8 -30.3 -30.6 -31.7 0.65", "Ga 46 (4 O) 3.70 12.6 12.2 12.2 12.7 0.69", "O 134 (In3Zn) 3.82 1.72 1.69 1.60 1.72 0.58", "Zn 60 (4 O) 3.83 12.0 13.8 14.0 13.8 0.43", "In 13 (6 O) 3.86 -254 -273 -271 -286 0.54"]}, "run_times": ["r²SCAN ground state, with core levels and field gradients, in VASP, 2 runs (168 atoms): 445 to 529 s each on 16 vCPUs (AMD EPYC, Intel Xeon).", "LAK ground state, with core levels and field gradients, in VASP (168 atoms): 945 s on 16 vCPUs (AMD EPYC).", "HSE06 ground state, with core levels and field gradients, in VASP (168 atoms): 3,703 s on 16 vCPUs (AMD EPYC)."]}